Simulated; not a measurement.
{"formula": "MnInCrSe3", "space_group": "Cmcm", "property": "lattice thermal conductivity", "of": {"temperature_K": 300}, "method": {"name": "the phonons' Boltzmann equation with three-phonon, four-phonon and isotope scattering but none by electrons or spins, and wave-like tunnelling between branches, on forces from r²SCAN", "program": "The DFT code, phono3py 4.13 and FourPhonon 1.3, with our own scripts for the force constants", "known_error": "In our tests near 300 K, some in PBEsol, crystals that were too anharmonic for this method or had imaginary modes came out at 0.3 to 4 times the measured value."}, "notes": ["The crystal is taken as perfectly ordered, and any mixing of its elements on one kind of site, as in a solid solution, would usually lower the conductivity, and greatly if their masses differ widely.", "An element's sites are numbered in the order in which the structure lists them.", "The supercells' electrons are smeared by 0.2 eV, which weakens any anomaly that comes from the Fermi surface.", "Wavevectors q are in the reciprocal axes of the conventional cell.", "The remaining notes are on the crystal's structure and ground state.", "Without a U, r²SCAN can turn an insulating sulfide or selenide with moments into a metal, as r²SCAN did GaV₄S₈ in our tests, though most such metals had no gap in HSE06 either.", "r²SCAN can give a metal moments that are too large, or that the real one lacks, and can choose the wrong order."], "caution": "Some of these results are doubtful; see the notes after them.", "values": {"conductivity_W_per_m_K": null}, "structure": {"cell": {"a": 3.807, "b": 13.265, "c": 10.376}, "sites": [["Mn", "4c", 0, 0.4179, 0.25], ["In", "4c", 0, 0.7264, 0.25], ["Cr", "4a", 0, 0, 0], ["Se", "4c", 0, 0.0472, 0.25], ["Se", "8f", 0, 0.37, 0.0221]], "relaxed_in": "r²SCAN", "starting_structure": "a calculated one from the Open Quantum Materials Database"}, "ground_state": {"method": "r²SCAN", "program": "dft", "energy_above_hull_meV_per_atom": 105, "magnetic_order": "ferrimagnetic"}, "notes_on_the_results": {"notes": ["The conductivity isn't settled, since at 300 K the calculated widths of its phonons are on average 17.6% of their frequencies, counting none as over 100%, and we trust this perturbation theory only up to 8%. Without four-phonon scattering, whose calculated rates are unsure once they are so high, the mean width would be 9.1%. The fitted force constants give no imaginary phonon.", "The solution itself came to 0.49 W/(m K), as a mean over directions. That and the figures below may be far off, and count as no values. In our tests, crystals that were too anharmonic mostly came out at 0.4 to 0.9 times their measured conductivities, but CuI at 4 times. The force constants were fitted to the forces in 118 randomly displaced supercells, without the long-range forces of Born charges, which need a gap.", "By direction, the solution came to 0.75 W/(m K) along a, 0.27 along b and 0.46 along c.", "The forces are those of the ferrimagnetic state that was calculated, at 0 K. Heat that the spins carry is left out, and so is their scattering of phonons. That scattering would lower the lattice's part, above all where the spins are disordered. In r²SCAN the crystal has no gap, or one of under 0.1 eV. Heat that electrons carry, which is most of a good metal's, is left out, and so is their scattering of phonons. In our test, InAs, InSb and black phosphorus, whose calculated gaps are under 0.1 eV, came within 13% of their measured conductivities. Cu, TiC and θ-TaN came within 15% of the lattice's part in published calculations that have that scattering, but W was 4 times as high. Al was about 2 to 3.5 times as high as published even without it. TiN, HfN, TaC and NbC, which were checked for their high values, were 4 to 9 times as high as published lattice parts.", "The heat capacity is 1.82 MJ/(m³ K). In displacements as large as classical thermal motion's, the cubic forces are 22% of the harmonic ones. The strongest bonds set that figure, which says little of a loosely held atom. Over all the modes, most of which carry little heat, the phonons' widths are on average 17.6% of their frequencies, and would be 9.1% without four-phonon scattering. Four-phonon collisions make 31% of the scattering of those that carry the heat.", "Half of the heat is carried by phonons below 83 cm⁻¹, and nine tenths below 194, in a spectrum that reaches 281 and whose widest gap runs from 257 to 271. Half is carried by free paths of over 1.3 nm, in modes that hold 6.4% of the heat capacity. Half is carried by phonons that are faster than 1.3 km/s, and half by those that live longer than 1.2 ps. These medians follow whichever modes still carry the heat, so more scattering can raise them. Those figures are of the mean over directions. In the worst one, half of the heat is carried by modes that hold 0.46% of the heat capacity, and the carriers' velocities have a median component that way of 0.95 km/s, and their lifetimes a median of 2.2 ps. In the best, those are 5.4%, 1.1 km/s and 1.1 ps.", "By frequency, in steps of 25 cm⁻¹ from zero, the shares of the heat are 22, 10, 14, 14, 13, 11, 3, 5 and 4%, with 4% above 225. By branch, counted from the lowest at each wavevector, the first 6 carry 2, 19, 3, 7, 2 and 2%, and the other 30 together 65%.", "These are the 8 modes with the largest shares of the heat on this mesh of 750 wavevectors, each with its number of equivalent wavevectors, its frequency, speed and lifetime, and their joint share: branch 2 at q = (0, 0, 1/5), ×2, 13 cm⁻¹, 2.0 km/s, 84 ps, 8.7%; branch 4 at q = (0, 1/5, 0), ×2, 14 cm⁻¹, 2.7 km/s, 19 ps, 2.6%; branch 2 at q = (1/15, 1/5, 0), ×4, 14 cm⁻¹, 1.7 km/s, 18 ps, 2.1%; branch 2 at q = (0, 1/5, 1/5), ×4, 17 cm⁻¹, 1.9 km/s, 13 ps, 2.0%; branch 2 at q = (1/15, 0, 0), ×2, 12 cm⁻¹, 2.1 km/s, 9.6 ps, 1.1%; branch 4 at q = (1/15, 1/5, 1/5), ×8, 34 cm⁻¹, 2.8 km/s, 1.6 ps, 0.9%; branch 2 at q = (0, 1/5, 0), ×2, 11 cm⁻¹, 2.1 km/s, 11 ps, 0.9%; branch 4 at q = (0, 0, 1/5), ×2, 27 cm⁻¹, 3.5 km/s, 1.9 ps, 0.6%. The modes nearest Γ also stand for the longer waves that the mesh misses, so their shares, and those of the lowest frequencies, depend on the mesh. The four-phonon rates are sampled at random, so the lifetime and share of a mode that is scattered mostly that way can be far off.", "It would be 49% higher without four-phonon scattering, 2% higher with one isotope of each element, and the same by relaxation times, which treat every collision as resisting the flow. Tunnelling between modes gives 32% of it, or 0.16 W/(m K), which is left out of the shares of the heat above. Our own correction for the longest sound waves, which phono3py's mesh samples poorly, gives 6% of the conductivity. In grains of 100 nm, whose walls scatter every phonon, it is 0.46 W/(m K), or 94% as much. That includes 0.16 W/(m K) of tunnelling, which was calculated again with the walls' scattering added to the modes' widths. Of the heat in those grains, tunnelling aside, half is carried below 94 cm⁻¹ and nine tenths below 197, and the lowest three branches carry 17%. With tunnelling, the conductivity within such a grain is 0.74 W/(m K) along a, 0.25 along b and 0.39 along c. Tunnelling isn't calculated again for the mean values without four-phonon scattering and with one isotope of each element, but is held at 0.16 W/(m K).", "By the fitted force constants, the lowest optical mode at Γ is 9 cm⁻¹, moving the atoms mostly along c, with 65% of its kinetic energy on In and 26% on Se (18% on Se2); and the lowest mode of the waves that double the cell, at q = (1/2, 1/2, 0), is 14 cm⁻¹, moving the atoms mostly along c, with 97% of its kinetic energy on In. Under 40 cm⁻¹ the fit can be off by tens of cm⁻¹, and can hide a weak instability. A mode can be low because its atoms are heavy, so these shares needn't show which atom is held most loosely.", "At 300 K its phonons are strongly damped. Heat then also shifts their frequencies, which is left out, and can change the value by a third or more.", "In its harmonic spectrum, by frozen waves, a mode at Γ or on the zone's boundary is too soft, beside the calculation's noise, to be sure of its frequency or that it's real.", "The remaining notes are on the crystal's structure and ground state.", "The crystal's relaxation moved far from the starting structure."]}, "run_times": {"this_property": ["Drawing of randomly displaced supercells: 1 s on 4 vCPUs (Intel Xeon).", "r²SCAN single point, 122 runs (spin-polarised): from 29 s (36 atoms, 3×3×3 k-mesh) to 8.2 min (60 atoms, 24 k-points) on 16 vCPUs, summing to 3.8 h.", "phono3py and FourPhonon, phonon Boltzmann transport with three-phonon scattering and randomly sampled four-phonon processes, after a fit of force constants to given forces (12 atoms, 750 three-phonon q-points): 3.0 min on 16 vCPUs (AMD EPYC).", "Together these used 61 vCPU-hours."]}}